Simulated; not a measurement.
{"formula": "Zn4(P2S6)3", "space_group": "C2/m", "property": "band gap", "method": {"name": "HSE06, without phonons or spin–orbit coupling, but for the values that name the coupling", "program": "dft", "known_error": "In our tests on 150 semiconductors to which it gave 1 to 4 eV, HSE06 missed the measured gap by 0.3 eV on average, and was up to about 1 eV too narrow in ionic ones."}, "notes": ["HSE06's band edges were sought on its k-mesh, at points where the ground state's bands lie at or near their edges, and where its own levels pointed to a narrower gap. So a place that symmetry doesn't fix is usually taken from those bands, and is only rough.", "Coordinates of k are in the reciprocal axes of the conventional cell."], "structure": {"cell": {"a": 18.169, "b": 10.608, "c": 6.531, "beta": 95.74}, "sites": [["Zn", "8j", 0.1255, 0.1738, 0.1751], ["P", "4i", 0.0241, 0, 0.8495], ["P", "4i", 0.2805, 0, 0.1228], ["P", "4i", 0.3751, 0, 0.7923], ["S", "4i", 0.0733, 0, 0.3441], ["S", "4i", 0.2583, 0, 0.7954], ["S", "4i", 0.3966, 0, 0.119], ["S", "8j", 0.0804, 0.1621, 0.829], ["S", "8j", 0.0842, 0.3498, 0.3419], ["S", "8j", 0.2474, 0.3383, 0.7469]], "relaxed_in": "r²SCAN+rVV10", "starting_structure": "a measured one from the Crystallography Open Database"}, "values": {"band_gap_eV": 2.77, "gap_type": "indirect", "valence_top_at": "zone-boundary point k = (1, 0, 0)", "conduction_bottom_at": "Γ", "least_direct_gap_eV": 2.82, "least_direct_gap_at": "near k = (0.18, 0, 0.04)", "band_gap_with_spin_orbit_eV": 2.77}, "ground_state": {"method": "r²SCAN+rVV10", "program": "dft", "energy_above_hull_meV_per_atom": 0, "band_gap_eV": 1.97, "magnetic_order": "none"}, "notes_on_the_results": {"notes": ["Spin–orbit coupling doesn't change the gap in r²SCAN on this structure, and so is taken not to change HSE06's."]}, "run_times": {"this_property": ["HSE06 single point with band energies (28 atoms, 30 k-points, bands at 2 k-points): 42 s on 32 vCPUs (AMD EPYC).", "r²SCAN single point (28 atoms, 24 k-points): 19 s on 4 vCPUs (AMD EPYC).", "r²SCAN single point (28 atoms, 64 k-points): 10 s on 16 vCPUs (AMD EPYC).", "r²SCAN single point with band energies, 3 runs (28 atoms, 24 k-points): from 8 s (bands at 11 k-points) to 14 s (bands at 47 k-points) on 16 vCPUs (AMD EPYC), summing to 34 s.", "r²SCAN+SOC single point with band energies (28 atoms, 24 k-points, with a search for the band edges over many further k-points): 35 s on 16 vCPUs (AMD EPYC).", "Together these used 45 vCPU-minutes.", "Of these, the runs added for a study of the band edges with spin–orbit coupling (methods run: r²SCAN, r²SCAN+SOC) used 22 vCPU-minutes.", "A calculation may also rest on runs that weren't added for it."]}}